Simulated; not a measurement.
{"formula": "RhSbSe", "space_group": "P2_13", "property": "elastic stiffness", "method": {"name": "r²SCAN, from the stresses under strains of about 1% with the atoms relaxed, at 0 K", "program": "dft", "known_error": "In our tests of r²SCAN on semiconductors and insulators without moments, the bulk modulus was typically 6% from the measured one (167 crystals), and the shear modulus 4%, mostly too high (57)."}, "notes": ["The constants are the independent ones, in Voigt's notation.", "The first three moduli are a polycrystal's, as Hill's means of Reuss's and Voigt's bounds, and they give the sound speeds and the Debye temperature. The hydrostatic bulk modulus is a single crystal's, in the limit of zero pressure. The minimum conductivity is Cahill's estimate of what vibrations alone would carry in the same solid fully disordered, at high temperature, and isn't the crystal's.", "An elastically stable crystal can still have unstable vibrations.", "The values leave out spin–orbit coupling."], "caution": "The crystal's structure or ground state is in some doubt; see the notes after the results.", "values": {"bulk_modulus_GPa": 122, "shear_modulus_GPa": 75.1, "young_modulus_GPa": 187, "poisson_ratio": 0.25, "elastically_stable": true, "elastic_constants_GPa": {"C11": 249, "C12": 59.4, "C44": 64.4}, "density_g_per_cm3": 8.36, "hydrostatic_bulk_modulus_GPa": 122, "bulk_modulus_bounds_GPa": [122, 122], "shear_modulus_bounds_GPa": [73.8, 76.5], "universal_anisotropy_index": 0.18, "bulk_over_shear_modulus": 1.63, "young_moduli_along_x_y_z_GPa": [226, 226, 226], "linear_compressibilities_along_x_y_z_per_TPa": [2.72, 2.72, 2.72], "longitudinal_sound_speed_km_per_s": 5.16, "transverse_sound_speed_km_per_s": 3.0, "mean_sound_speed_km_per_s": 3.33, "debye_temperature_K": 364, "minimum_lattice_thermal_conductivity_W_per_m_K": 0.84}, "measured": ["Measured: density 8.56 g/cm³ (pyrite type, 298 K, ordered, X-ray density)."], "structure": {"cell": {"a": 6.225}, "sites": [["Rh", "4a", 0.2539, 0.2539, 0.2539], ["Sb", "4a", 0.6271, 0.6271, 0.6271], ["Se", "4a", 0.8712, 0.8712, 0.8712]], "relaxed_in": "r²SCAN", "starting_structure": "a calculated one from the Materials Project"}, "ground_state": {"method": "r²SCAN", "program": "dft", "energy_above_hull_meV_per_atom": 0, "magnetic_order": "none"}, "notes_on_the_results": {"notes": ["The remaining notes are on the crystal's structure and ground state.", "Without spin–orbit coupling, a narrow gap in r²SCAN of a compound of Sb, Te, Hg or Tl can be too wide as well as too narrow."]}, "run_times": {"this_property": ["r²SCAN relaxation in a fixed cell for the elastic constants, 2 runs (12 atoms, 250 k-points, 5 steps): 2.8 to 3.2 min each on 16 vCPUs."]}}